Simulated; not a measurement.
{"formula": "GaAs", "space_group": "F-43m", "property": "the optical frequencies, with the atoms that move in each", "method": {"name": "lattice dynamics at Γ, starting from the crystal as relaxed in HSE06+D3", "program": "our DFT code", "run_in": "HSE06+D3", "as_run": ["Our DFT code calculated the vibrations at Γ by perturbation theory in HSE06+D3, for the relaxed crystal."], "in_general": "The harmonic frequencies at the zone centre of the primitive cell are calculated in the ground state's own method and magnetic order, for a metal or an insulator. They leave out the longitudinal shift, anharmonicity and the rest of the zone, so they can't show that a crystal is stable. Against 15 or more crystals' measurements, r²SCAN's and HSE06's highest frequency was typically 2 or 3% off, more if soft. Our DFT code gives the force constants, or VASP the forces on displaced atoms, from which our own scripts take them. The scripts impose the crystal's symmetry and the acoustic sum rule, and find the modes."}, "notes": ["Our DFT code calculated the vibrations at Γ by perturbation theory in HSE06+D3, for the relaxed crystal."], "values": {"lowest_optical_vibration_at_Γ_in_cm⁻¹": 280, "highest_vibration_at_Γ_without_the_longitudinal_shift_in_cm⁻¹": 280}, "structure": {"cell": {"a": 5.611}, "sites": [["Ga", "4a", 0, 0, 0], ["As", "4c", 0.25, 0.25, 0.25]], "relaxed_in": "HSE06+D3", "starting_structure": "a measured one from the Crystallography Open Database"}, "notes_on_the_results": {"notes": ["Optical vibrations at Γ in cm⁻¹: 280 (×3). Its kinetic energy is 52% Ga and 48% As. In a polar crystal these are the transverse frequencies.", "Each element's frequency in cm⁻¹, if one of its atoms moved in every primitive cell, all in step, with the other atoms held, as a root mean square over sites and directions: Ga 202 and As 195. That leaves out the forces between an atom and its own copies, the nearest 4.0 Å away, so an atom that moved alone could be far faster. The root mean square of all the frequencies at Γ, with the three acoustic ones as zero, is 198 cm⁻¹."]}, "run_times": {"this_calculation": ["Our DFT code, HSE06+D3 DFPT Γ-point phonons with their ground state (2 atoms, 8×8×8 k-mesh): 60 s on 16 vCPUs (Intel Xeon)."]}}